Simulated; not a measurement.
{"formula": "Sr3TiTaO7", "space_group": "Imm2", "property": "Bader charges", "method": {"name": "r²SCAN+U (U = 1.4 eV on Ti), with Bader's analysis of the density", "program": "our DFT code", "known_error": "In our tests on over 100 crystals, our DFT code's and VASP's mean charges of an element differed by 0.01 e in the median, and by about 0.3 e at most, in perchlorates, where our DFT code's match a calculation with all the electrons."}, "notes": ["Sites are numbered by element in the order of the structure's list, and are given only where an element's atoms differ by 0.05 e or more.", "A Bader charge is not an oxidation state: in a salt it's usually smaller, and in an alloy it also counts how the atoms share the space.", "Our own script averages the atoms' charges, and gives any maximum of the density on a bond between two like atoms of a non-metal or metalloid to those atoms.", "Electrons between the atoms, as in an electride, count as an atom's unless the density has a maximum there.", "The values leave out spin–orbit coupling.", "The remaining notes are on the crystal's structure and ground state.", "r²SCAN+U can choose the wrong magnetic order, or give one to a crystal that really has none.", "A U can give moments to a compound with one d electron that really has none, as it does the metal SrVO₃, and VO₂, whose ions really pair.", "With a U, an order of the d orbitals can distort a crystal far more than it really does."], "caution": "The crystal's structure or ground state is in some doubt; see the notes after the results.", "structure": {"cell": {"a": 3.965, "b": 3.99, "c": 20.659}, "sites": [["Sr", "2a", 0, 0, 0], ["Sr", "2a", 0, 0, 0.1726], ["Sr", "2a", 0, 0, 0.3713], ["Ti", "2a", 0, 0, 0.5827], ["Ta", "2a", 0, 0, 0.7799], ["O", "2a", 0, 0, 0.4862], ["O", "2a", 0, 0, 0.686], ["O", "2a", 0, 0, 0.8777], ["O", "2b", 0, 0.5, 0.0886], ["O", "2b", 0, 0.5, 0.2819], ["O", "2b", 0, 0.5, 0.5861], ["O", "2b", 0, 0.5, 0.7821]], "relaxed_in": "r²SCAN+U (U = 1.4 eV on Ti)", "starting_structure": "a calculated one, made by putting other elements into a structure from the Materials Project or the Crystallography Open Database and relaxing it with the learned potential PET-OMat"}, "values": {"mean_charges_e": {"Sr": 1.6, "Ti": 2.17, "Ta": 2.84, "O": -1.4}, "charges_of_unlike_sites_e": {"O1": -1.45, "O2": -1.37, "O3": -1.43, "O4": -1.4, "O5": -1.38, "O6": -1.4, "O7": -1.38}, "mean_basin_volumes_Å3": {"Sr": 16.6, "Ti": 7.3, "Ta": 9.1, "O": 13.9}}, "ground_state": {"method": "r²SCAN+U", "program": "our DFT code", "energy_above_hull_meV_per_atom": 23, "magnetic_order": "ferromagnetic", "kind_of_order_is_decided_in_this_method": false}, "notes_on_the_results": {"notes": ["The remaining notes are on the crystal's structure and ground state.", "The crystal's structure is within 0.1 Å of space group I4mm.", "The crystal's relaxation began in space group I4mm with 12 atoms in the primitive cell, and didn't keep that symmetry.", "The magnetic order is undecided, since the lowest states are too close to rank with confidence.", "The ground state's Fermi level lies about 1.2 eV above a gap of about 2.3 eV, with 1 electron between them for every 12 atoms.", "The crystal comes out as a metal with its U, which suits insulators: a U favours moments, and an order of charges or orbitals that would open a gap can be missed."]}, "run_times": {"this_property": ["Our DFT code, r²SCAN+U single point with Bader charges (12 atoms, 1,600 k-points, spin-polarised): 1.9 min on 16 vCPUs (AMD EPYC)."]}}